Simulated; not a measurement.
{"formula": "Cu2P2O7", "space_group": "C2/m", "property": "band gap", "method": {"name": "HSE06, without phonons or spin–orbit coupling", "program": "dft", "known_error": "In our tests on nine magnetic oxides of copper, HSE06's gap was always wider than the measured one, by 1.4 eV on average."}, "notes": ["Whether the gap is direct is judged in the zone of the magnetic cell, which is twice as large as the crystal's primitive cell and folds its bands.", "Excitations within a partly filled d shell can absorb light far below this gap.", "The remaining notes are on the crystal's structure and ground state.", "r²SCAN can choose the wrong magnetic order, or give one to a crystal that really has none."], "values": {"band_gap_eV": 4.24, "gap_type": "indirect", "least_direct_gap_eV": 4.34, "sizes_of_the_largest_moments_within_atomic_spheres_μB": {"Cu": 0.79}}, "structure": {"cell": {"a": 6.945, "b": 8.122, "c": 4.576, "beta": 110.07}, "sites": [["Cu", "4g", 0, 0.3118, 0], ["P", "4i", 0.199, 0, 0.4086], ["O", "2c", 0, 0, 0.5], ["O", "4i", 0.3786, 0, 0.7223], ["O", "8j", 0.2019, 0.155, 0.2274]], "relaxed_in": "r²SCAN", "starting_structure": "a calculated one from the Materials Project"}, "ground_state": {"method": "r²SCAN", "program": "dft", "energy_above_hull_meV_per_atom": 0, "band_gap_eV": 1.58, "magnetic_order": "antiferromagnetic"}, "run_times": {"this_property": ["HSE06 single point with band energies (22 atoms, 45 k-points, bands at 4 k-points, spin-polarised): 4.0 min on 16 vCPUs (Intel Xeon)."]}}